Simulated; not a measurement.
{"formula": "Hf2Ni2Rh4C", "space_group": "I4/mmm", "property": "relaxed structure and formation energy", "method": {"name": "r²SCAN", "program": "dft", "known_error": "On alloys and other crystals with few anions or none in our tests, it missed measured formation enthalpies by 0.05 eV per atom and volumes by 1.5% on average. Its competing phases and elements may have used any of our builds. Put on one zero, their energies agreed within 0.13 meV per atom in nine of ten, but about one magnetic run in fifty ended in another state."}, "notes": ["A learned potential took the relaxation's first steps, and DFT finished it. No distortion of lower symmetry was looked for, except any that an order of spins or orbitals brings, so the crystal may be unstable against one.", "The values with spin–orbit coupling rest on a further run, with no atom moved. All the others leave it out.", "The hull is built from a list of measured and predicted phases of these elements, in the same method. Most of those were relaxed by a learned potential and then loosely by DFT, which in a few left the potential's cell as it was.", "In our tests the cohesive energies of 22 transition metals missed by 0.4 eV per atom on average, and a compound carries its elements' errors in proportion.", "The states at the Fermi level are averaged over about 0.1 eV.", "Our list of phases has no other structure of this formula, so none was compared."], "structure": {"cell": {"a": 5.653, "c": 7.534}, "sites": [["Hf", "4d", 0, 0.5, 0.25], ["Ni", "4e", 0, 0, 0.2508], ["Rh", "8h", 0.2538, 0.2538, 0], ["C", "2a", 0, 0, 0]], "relaxed_in": "r²SCAN", "before_relaxation": {"source": "a guess, made by putting other elements into another crystal's structure, and relaxing or resizing it with learned potentials", "space_group": "I4/mmm", "cell": {"a": 5.641, "c": 7.566}, "sites": [["Hf", "4d", 0, 0.5, 0.25], ["Ni", "4e", 0, 0, 0.2502], ["Rh", "8h", 0.2539, 0.2539, 0], ["C", "2a", 0, 0, 0]]}}, "values": {"formation_energy_eV_per_atom": -0.668, "energy_above_hull_meV_per_atom": 0, "cohesive_energy_eV_per_atom": 6.38, "band_gap_eV": 0.0, "states_at_fermi_level_per_eV_per_atom": 0.02, "unenhanced_sommerfeld_coefficient_mJ_per_K2_per_mol_of_atoms": 0.06, "density_g_per_cm3": 12.39, "volume_Å3_per_atom": 13.38, "magnetic_order": "none", "formation_energy_with_spin_orbit_eV_per_atom": -0.668, "band_gap_with_spin_orbit_eV": 0.0, "states_at_fermi_level_with_spin_orbit_per_eV_per_atom": 0.02, "dimensions_of_bonding": 3, "is_polar": false, "nearest_neighbours_Å": {"Ni–C": 1.89, "Rh–C": 2.03, "Hf–Rh": 2.75}, "neighbours": {"Hf": "8 Rh at 2.75 Å and 4 Ni at 2.83 Å [cuboctahedron]", "Ni": "1 C at 1.89 Å, 8 Rh (4 at 2.72 and 4 at 2.77 Å) and 4 Hf at 2.83 Å", "Rh": "1 C at 2.03 Å, 4 Ni (2 at 2.72 and 2 at 2.77 Å), 4 Hf at 2.75 Å and 4 Rh (2 at 2.78 and 2 at 2.87 Å)", "C": "2 Ni at 1.89 Å and 4 Rh at 2.03 Å [CNi₂Rh₄ octahedron]"}, "shortest_distances_of_other_pairs_Å": {"Ni–Ni": 3.76, "Hf–Hf": 3.77}, "lowest_mixture_of_other_formulas": [{"formula": "Hf2Rh6C", "space_group": "Fm-3m", "share_of_atoms": 0.667, "formation_energy_eV_per_atom": -0.759, "structure_is_by_analogy": true}, {"formula": "HfNi3", "space_group": "R-3m", "share_of_atoms": 0.148, "formation_energy_eV_per_atom": -0.498, "structure_is_from": "the Materials Project"}, {"formula": "Ni", "share_of_atoms": 0.111}, {"formula": "HfC", "space_group": "Fm-3m", "share_of_atoms": 0.074, "formation_energy_eV_per_atom": -1.086, "structure_is_from": "the Materials Project"}], "energy_above_that_mixture_meV_per_atom": -8}, "notes_on_the_results": {"notes": ["The formation energy is relative to hcp Hf, ferromagnetic fcc Ni, fcc Rh and graphite.", "The relaxed crystal is itself among the listed phases, one built by analogy with a form of Hf₂Ni₂Rh₄B.", "No lower state came from starting with parallel spins.", "It has no gap, as the valence and conduction bands overlap, by at least 0.22 eV.", "With spin–orbit coupling it has no gap, as the valence and conduction bands overlap by at least 0.05 eV. Without it there is none, as they overlap by at least 0.22 eV. The two overlaps come from different k-points, so a change in them needn't all be the coupling's."]}, "run_times": {"relaxation_and_ground_state": ["The learned potential PET-OMat, first guess at the structure, which DFT may not use (9 atoms): 9 s on 4 vCPUs (AMD EPYC).", "r²SCAN single point, 5 runs (9 atoms): from 10 s (75 k-points, spin-polarised) to 17 s (7×7×7 k-mesh, spin-polarised, light settings) on 4 vCPUs (AMD EPYC), summing to 71 s.", "r²SCAN relaxation (9 atoms, 7×7×7 k-mesh, 6 steps): 24 s on 4 vCPUs (AMD EPYC).", "r²SCAN single point with band energies, 3 runs (9 atoms, 7×7×7 k-mesh): from 12 s (bands at 10 k-points) to 33 s (bands at 163 k-points) on 4 vCPUs (AMD EPYC), summing to 60 s.", "r²SCAN single point with band energies (9 atoms, 7×7×7 k-mesh, bands at 570 k-points): 16 s on 16 vCPUs (Intel Xeon).", "r²SCAN single point with density of states (9 atoms, 6×6×6 k-mesh, 12×12×12 k-mesh for the density of states): 32 s on 4 vCPUs (AMD EPYC).", "r²SCAN+SOC single point with density of states (9 atoms, 6×6×6 k-mesh, 12×12×12 k-mesh for the density of states): 25 s on 16 vCPUs (AMD EPYC).", "r²SCAN+SOC single point with band energies (9 atoms, 6×6×6 k-mesh, bands at 10 k-points): 11 s on 16 vCPUs (AMD EPYC).", "Together these used 27 vCPU-minutes."]}}